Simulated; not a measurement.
{"formula": "Si", "space_group": "Pm-3n", "property": "effective masses", "method": {"name": "r²SCAN without spin–orbit coupling or phonons, as the bare bands' conductivity masses, averaged over each edge's carriers at 300 K", "program": "The DFT code and BoltzTraP2 26.3.1", "known_error": "In our tests against HSE06 with spin–orbit coupling, r²SCAN's mean masses were 8% off for the electrons of 12 semiconductors and 13% off for the holes of nine, which were mostly too light."}, "notes": ["The distance to the next band is the least at one k-point, among the states within 0.1 eV of the edge.", "Coordinates of k are in the reciprocal axes of the conventional cell.", "The remaining notes are on the crystal's structure and ground state.", "The gap in r²SCAN is typically 20 to 30% too narrow, by our tests."], "caution": "The crystal's structure or ground state is in some doubt; see the notes after the results.", "structure": {"cell": {"a": 10.188}, "sites": [["Si", "6c", 0.25, 0, 0.5], ["Si", "16i", 0.1837, 0.1837, 0.1837], ["Si", "24k", 0, 0.3079, 0.1172]], "relaxed_in": "r²SCAN", "starting_structure": "a calculated one from the Alexandria database"}, "values": {"electron_mass_mₑ": 0.94, "electron_density_of_states_mass_mₑ": 2.6, "effective_density_of_conduction_states_at_300_K_per_cm3": 1e+20, "conduction_bottom_at": "near k = (0.3, 0, 0)", "distance_to_the_next_conduction_band_eV": 0.0, "hole_mass_mₑ": 0.79, "hole_density_of_states_mass_mₑ": 2.1, "effective_density_of_valence_states_at_300_K_per_cm3": 7.7e+19, "valence_top_at": "near k = (0.3, 0, 0)", "distance_to_the_next_valence_band_eV": 0.0}, "measured": ["Measured on Si (phase not stated): electron mass 0.19 m_e (light electrons (smaller of two masses)).", "Measured on Si (phase not stated): electron mass 0.19 m_e (smallest effective mass).", "Measured on Si (phase not stated): hole mass 0.16 m_e (smallest effective mass).", "Measured on Si (phase not stated): hole mass 0.16 m_e (lowest hole mass)."], "ground_state": {"method": "r²SCAN", "program": "dft", "energy_above_hull_meV_per_atom": 93, "magnetic_order": "none"}, "notes_on_the_results": {"notes": ["The remaining notes are on the crystal's structure and ground state.", "Another structure of this formula, a measured one (COD 4104917) in space group Fd-3m, lies 93 meV per atom below the crystal."]}, "run_times": {"this_property": ["r²SCAN single point with band energies, 7 runs (46 atoms, 3×3×3 k-mesh): from 9 s (bands at 2 k-points) to 98 s (bands at 320 k-points) on 16 vCPUs (AMD EPYC), summing to 5.6 min.", "BoltzTraP2, band interpolation and Boltzmann transport (46 atoms, 13 bands, 336 irreducible k-points): 4 s on 4 vCPUs (AMD EPYC).", "Together these used 90 vCPU-minutes."]}}